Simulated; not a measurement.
{"formula": "Sc6IrSb2", "space_group": "P-62m", "property": "magnetic ground state among collinear orders", "method": {"name": "r²SCAN", "program": "dft", "known_error": "On metals with no moment on V to Ni or in an f shell in our tests, it told rightly whether a magnet has a net moment or is an antiferromagnet in 4 of 7, gave moments to 7 of 18 that have no magnetic order, and made weak magnets' moments several times too large. Its competing phases and elements may have used one too. Put on one zero, their energies agreed within 0.13 meV per atom in nine of ten, but about one magnetic run in fifty ended in another state."}, "notes": ["The moments are spins alone, and a site's is that within a sphere whose radius is about 0.4 of its atom's shortest bond.", "A label such as Sc1 counts that element's sites, in the structure's order.", "The values with spin–orbit coupling rest on a further run, with no atom moved and the spins started along c. All the others leave it out.", "The polarisation is averaged over about 0.1 eV."], "caution": "Some of these results are doubtful; see the notes after them.", "values": {"magnetic_order": "ferromagnetic", "kind_of_order_is_decided_in_this_method": false, "net_moment_μB_per_formula_unit": 3.17, "magnetisation_T": 0.18, "site_moments_μB": {"Sc1": 0.34, "Sc2": 0.22, "Ir": 0.11}, "spin_polarisation_at_fermi_level_percent": 29, "with_spin_orbit": {"sizes_of_spin_moments_μB": {"Sc": {"from": 0.22, "to": 0.35}}, "net_spin_moment_μB_per_formula_unit": 3.17}, "without_it_on_the_same_k_points": {"sizes_of_spin_moments_μB": {"Sc": {"from": 0.22, "to": 0.35}}, "net_spin_moment_μB_per_formula_unit": 3.18}, "list_of_orders": [{"order": "parallel spins", "energy_meV_per_magnetic_atom": 0}, {"order": "spins opposed in 1/3 of the Sc1–Sc1 pairs at 4.10 Å (0.3 μB on only 2/3 of the Sc)", "energy_meV_per_magnetic_atom": 4.9}, {"order": "parallel spins (0.2 μB on only half of the Sc)", "energy_meV_per_magnetic_atom": 6.9}]}, "structure": {"cell": {"a": 7.682, "c": 3.946}, "sites": [["Sc", "3f", 0.3928, 0, 0], ["Sc", "3g", 0.7611, 0, 0.5], ["Ir", "1a", 0, 0, 0], ["Sb", "2d", "1/3", "2/3", 0.5]], "relaxed_in": "r²SCAN", "starting_structure": "a calculated one, made by putting other elements into a structure from the Materials Project or the Crystallography Open Database and relaxing it with the learned potential PET-OMat"}, "ground_state": {"method": "r²SCAN", "program": "dft", "energy_above_hull_meV_per_atom": 5}, "notes_on_the_results": {"notes": ["By their coarse meshes of k-points, the list's energies can be several meV off.", "The magnetic order is undecided, since the lowest states are too close to rank with confidence. One of them has opposed spins and no net moment, and the values are for another. DFT often gives a metal weak moments that the real one lacks, so this one's may not be real.", "This is the lowest state found from nine collinear starts. The list's distances and energies, per Sc, are from rougher runs with fewer k-points, on the structure relaxed from parallel spins. With the two compared states relaxed and with the full k-points, the best other state lies 3.8 meV per Sc higher. The list leaves out further states, from +9.5 up."]}}